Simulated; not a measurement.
{"formula": "Ca2AuTe", "space_group": "Cmcm", "property": "plasma frequency and Fermi velocity", "method": {"name": "r²SCAN+rVV10", "program": "The DFT code and BoltzTraP2 26.3.1", "known_error": "In our tests on 28 metals, its plasma frequencies missed the measured ones by 13% in the median and were mostly too high, most of all in the magnets Fe and FeSn, at 1.7 and 2.6 times the measured."}, "notes": ["BoltzTraP2 interpolated the bands from 7430 irreducible k-points. The sums over the Fermi surface are at 300 K, without spin–orbit coupling. The plasma frequency is Drude's, unscreened. All electrons are taken to have one mean free path λ, which isn't calculated. Correlations that make electrons heavier are left out."], "values": {"plasma_frequency_eV": 3.1, "rms_fermi_velocity_1e5_m_per_s": 5.07, "resistivity_times_mean_free_path_1e-16_ohm_m2": 30.4, "lowest_plasma_frequency_eV": 0.91, "highest_plasma_frequency_eV": 3.92, "resistivity_times_mean_free_path_along_best_axis_1e-16_ohm_m2": 18.8, "resistivity_times_mean_free_path_along_worst_axis_1e-16_ohm_m2": 176}, "structure": {"cell": {"a": 4.285, "b": 23.753, "c": 4.505}, "sites": [["Ca", "4c", 0, 0.0607, 0.25], ["Ca", "4c", 0, 0.3253, 0.25], ["Au", "4c", 0, 0.4633, 0.25], ["Te", "4c", 0, 0.1893, 0.25]], "relaxed_in": "r²SCAN+rVV10", "starting_structure": "a calculated one from the Alexandria database"}, "ground_state": {"method": "r²SCAN+rVV10", "program": "dft", "energy_above_hull_meV_per_atom": 92, "magnetic_order": "none"}, "notes_on_the_results": {"notes": ["The plasma frequency is 3.92 eV along c, 3.55 along a and 0.91 along b, with a root mean square of 3.10. On their own k-mesh, these sums have 0.41 states per eV and atom at the Fermi level.", "The resistivity times λ is 18.8 × 10⁻¹⁶ Ω m² along c, 25.0 along a and 176 along b, with a harmonic mean of 30.4."]}, "run_times": {"this_property": ["r²SCAN+rVV10 single point with band energies, 16 runs (8 atoms, 243 k-points): from 8 s (bands at 320 k-points) to 59 s (bands at 1,486 k-points) on 16 vCPUs, summing to 7.6 min.", "BoltzTraP2, band interpolation and Boltzmann transport, 5 runs (8 atoms, 4 bands): from 4 s (85 irreducible k-points) to 57 s (2,875 irreducible k-points) on 4 vCPUs (AMD EPYC), summing to 79 s.", "BoltzTraP2, band interpolation and Boltzmann transport (8 atoms, 4 bands, 7,430 irreducible k-points): 3.2 min on 32 vCPUs (AMD EPYC).", "Together these used 3.8 vCPU-hours."]}}